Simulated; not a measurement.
{"formula": "ZrTi2GaC", "space_group": "P4/mmm", "property": "relaxed structure and formation energy", "method": {"name": "r²SCAN", "program": "dft", "known_error": "On alloys and other crystals with few anions or none in our tests, it missed measured formation enthalpies by 0.05 eV per atom and volumes by 1.5% on average. Its competing phases and elements may have used any of our builds. Put on one zero, their energies agreed within 0.13 meV per atom in nine of ten, but about one magnetic run in fifty ended in another state."}, "notes": ["A learned potential took the relaxation's first steps, and DFT finished it. No distortion of lower symmetry was looked for, except any that an order of spins or orbitals brings, so the crystal may be unstable against one.", "The hull is built from a list of measured and predicted phases of these elements, in the same method. Most of those were relaxed by a learned potential and then loosely by DFT, which in a few left the potential's cell as it was.", "In our tests the cohesive energies of 22 transition metals missed by 0.4 eV per atom on average, and a compound carries its elements' errors in proportion.", "The states at the Fermi level are averaged over about 0.1 eV.", "Our list of phases has no other structure of this formula, so none was compared."], "caution": "Some of these results are doubtful; see the notes after them.", "structure": {"cell": {"a": 4.157, "c": 4.532}, "sites": [["Zr", "1a", 0, 0, 0], ["Ti", "2e", 0, 0.5, 0.5], ["Ga", "1c", 0.5, 0.5, 0], ["C", "1b", 0, 0, 0.5]], "relaxed_in": "r²SCAN", "before_relaxation": {"source": "a calculated one from the Alexandria database", "space_group": "P4/mmm", "cell": {"a": 4.184, "c": 4.518}, "sites": [["Zr", "1a", 0, 0, 0], ["Ti", "2e", 0, 0.5, 0.5], ["Ga", "1c", 0.5, 0.5, 0], ["C", "1b", 0, 0, 0.5]]}}, "values": {"formation_energy_eV_per_atom": -0.669, "energy_above_hull_meV_per_atom": 96, "cohesive_energy_eV_per_atom": 5.77, "band_gap_eV": 0.0, "states_at_fermi_level_per_eV_per_atom": 0.44, "unenhanced_sommerfeld_coefficient_mJ_per_K2_per_mol_of_atoms": 1.04, "density_g_per_cm3": 5.7, "volume_Å3_per_atom": 15.66, "magnetic_order": "ferromagnetic", "kind_of_order_is_decided_in_this_method": true, "net_moment_μB_per_formula_unit": 1.0, "dimensions_of_bonding": 3, "is_polar": false, "nearest_neighbours_Å": {"Ti–C": 2.08, "Zr–C": 2.27, "Zr–Ga": 2.94}, "neighbours": {"Zr": "2 C at 2.27 Å (180° apart), 4 Ga at 2.94 Å and 8 Ti at 3.07 Å", "Ti": "2 C at 2.08 Å (180° apart), 4 Ti at 2.94 Å, 4 Zr at 3.07 Å and 4 Ga at 3.07 Å", "Ga": "4 Zr at 2.94 Å and 8 Ti at 3.07 Å [cuboctahedron]", "C": "4 Ti at 2.08 Å and 2 Zr at 2.27 Å [CTi₄Zr₂ octahedron]"}, "lowest_mixture_of_other_formulas": [{"formula": "Ti3GaC", "space_group": "Cmcm", "share_of_atoms": 0.667, "formation_energy_eV_per_atom": -0.757, "structure_is_from": "OQMD"}, {"formula": "Zr3GaC", "space_group": "Cmcm", "share_of_atoms": 0.333, "formation_energy_eV_per_atom": -0.78, "structure_is_from": "Alexandria"}], "energy_above_that_mixture_meV_per_atom": 96}, "notes_on_the_results": {"notes": ["The formation energy is relative to ω-Zr (lower in r²SCAN than its usual form), ω-Ti (lower in r²SCAN than its usual form), α-Ga and graphite.", "DFT often gives a metal weak moments that the real one lacks, so this one's may not be real."]}, "run_times": {"relaxation_and_ground_state": ["The learned potential PET-MAD, first guess at the structure, which DFT may not use (5 atoms): 8 s on 4 vCPUs (Intel Xeon).", "r²SCAN single point, 14 runs: from 3 s (5 atoms, 392 k-points, light settings) to 19 s (5 atoms, 1,134 k-points, spin-polarised) on 4 vCPUs, summing to 2.6 min.", "r²SCAN single point (10 atoms, 576 k-points, spin-polarised): 7 s on 16 vCPUs (AMD EPYC).", "r²SCAN relaxation (5 atoms, 490 k-points, spin-polarised, 4 steps): 9 s on 4 vCPUs (AMD EPYC).", "r²SCAN relaxation, 5 runs (spin-polarised): from 7 s (5 atoms, 1,152 k-points, 4 steps) to 13 s (10 atoms, 576 k-points, 3 steps) on 16 vCPUs, summing to 53 s.", "r²SCAN single point with band energies (5 atoms, 1,152 k-points, bands at 249 k-points, spin-polarised): 10 s on 16 vCPUs (Intel Xeon).", "Together these used 30 vCPU-minutes."]}}